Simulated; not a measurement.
{"formula": "La2Ag3ZnIn4", "space_group": "P-4m2", "property": "orbital make-up of the electronic states", "method": {"name": "r²SCAN, with Löwdin's projections of the states", "program": "our DFT code", "known_error": "In our tests on 61 crystals, our DFT code and VASP agreed within 0.05 eV on a centre and 1 point on a share nine times in ten, but another choice of orbitals often changes a share by 10 to 60% of itself, and typically moves a centre by 0.1 eV, or by 0.3 for an early metal's d and 0.7 for a metal's p."}, "notes": ["Our DFT code projects the states on free atoms' orbitals, made orthogonal by Löwdin's method, and our own script averages over energy, so counts and shares are approximate.", "A shell's centre is the mean energy of the middle 80% of its filled states, over all its element's atoms, and its marks are the means around their 10% and 90% points. Its count includes its share of the bonds, so a formally empty shell has one too.", "In our tests against measurement (in arXiv:1505.05245 and arXiv:2007.11150), r²SCAN put the d states of Zn and Cd 1.6 to 3.2 eV too high.", "Energies are from the Fermi level, and states are counted down to −12 eV, or −17 for La 5d, Zn 3d, In 5s and In 5p. A shell may have gaps between its marks, so its centre is a mean and needn't be a level. Weight in a distant band can pull a mark far out, and the centre too.", "Densities of states are of both spins, and are converged to about 5%, except beside narrow peaks and in dips. Those at the Fermi level are averaged over about 0.1 eV, so beside a steep edge they take in its tail.", "The rest of the states lies in shells that aren't named, such as most elements' outer s, or in no orbital, as between the atoms. Most metals' empty p shells aren't projected on, so their neighbours' counts and shares take in part of that weight.", "The d shell of La is wide enough to take in part of the neighbours' states, so its weight in the filled states and at the Fermi level can be too high.", "The f shell of La is empty in the free atom, so its count is mixed in from other states, and its weight in the filled states and at the Fermi level depends much on the projection.", "These states are calculated without spin–orbit coupling, which would split In 5p."], "values": {"filled_shells": {"La 5d": {"electrons_per_atom": 2.1, "centre_eV": -1.81, "lower_mark_eV": -5.9, "upper_mark_eV": -0.2}, "La 4f": {"electrons_per_atom": 0.1, "centre_eV": -1.28, "lower_mark_eV": -4.6, "upper_mark_eV": -0.1}, "Ag 4d": {"electrons_per_atom": 9.7, "centre_eV": -5.17, "lower_mark_eV": -5.8, "upper_mark_eV": -4.4}, "Zn 3d": {"electrons_per_atom": 10.0, "centre_eV": -7.38, "lower_mark_eV": -7.6, "upper_mark_eV": -7.1}, "In 5s": {"electrons_per_atom": 1.3, "centre_eV": -5.68, "lower_mark_eV": -7.9, "upper_mark_eV": -1.8}, "In 5p": {"electrons_per_atom": 2.5, "centre_eV": -2.29, "lower_mark_eV": -6.0, "upper_mark_eV": -0.4}}, "states_at_the_fermi_level_per_eV_per_atom": 0.5, "mean_states_per_eV_per_atom_in_ranges_from_the_fermi_level": {"−1.5 to 0 eV": 0.56, "−0.3 to 0 eV": 0.54, "0 to 0.3 eV": 0.46, "0 to 1.5 eV": 0.42}, "shares_at_the_fermi_level_percent": {"La 5d": 42, "In 5p": 38, "Ag 4d": 4, "La 4f": 4, "In 5s": 3, "the rest": 8}, "states_at_the_fermi_level_per_eV_per_atom_of_its_element": {"La 5d": 1.05, "La 4f": 0.1, "Ag 4d": 0.072, "Zn 3d": 0.01, "In 5s": 0.04, "In 5p": 0.48}}, "structure": {"cell": {"a": 4.597, "c": 11.428}, "sites": [["La", "2g", 0, 0.5, 0.2403], ["Ag", "1a", 0, 0, 0], ["Ag", "2g", 0, 0.5, 0.6386], ["Zn", "1b", 0.5, 0.5, 0], ["In", "1c", 0.5, 0.5, 0.5], ["In", "1d", 0, 0, 0.5], ["In", "2g", 0, 0.5, 0.8714]], "relaxed_in": "r²SCAN", "starting_structure": "a calculated one from the Alexandria database"}, "ground_state": {"method": "r²SCAN", "program": "our DFT code", "energy_above_hull_meV_per_atom": 25, "magnetic_order": "none"}, "notes_on_the_results": {"notes": ["Within 1.5 eV of the Fermi level the density of states, per eV and atom and averaged over about 0.1 eV, is highest (1.33) at the upper end of that range. Within 1.5 eV of the Fermi level it is lowest (0.31) at +1.25 eV."]}, "run_times": {"this_property": ["Our DFT code, r²SCAN single point with density of states (10 atoms, 192 k-points, 1,176-point k-mesh for the density of states): 38 s on 16 vCPUs (AMD EPYC)."]}}